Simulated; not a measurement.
{"step": "SiF* → F* + Si*", "face": "NiSi(111)", "about": "Part of a network of reactions for the thermal atomic layer deposition of NiSi on itself. The slab was cut from the crystal at rev-vdW-DF2's lattice (a = 5.156, b = 3.364, c = 5.600 Å), and is 8.2 Å thick, with its lowest 57% of atoms held and Ni and Si outermost. In rev-vdW-DF2 it had the lowest surface energy, by only 1 to 3%, of 39 endings of 9 low-index faces that aren't polar, each in its smallest cell, at chemical potentials midway between those of the film's equilibria with its two neighbouring solids. In rev-vdW-DF2's tests of this slab with Cl, CO and an adatom, a finer k-mesh than the energies' moved an energy of adsorption by up to 0.01 eV (0.8%), a wider cell (where the site was the same) by 0.009 eV (0.7%), and more held layers by 0.03 eV (2.3%), where the percentages are of those energies' mean size.", "method": "Plane-wave PAW DFT in our DFT code. rev-vdW-DF2 made the structures and vibrations, from starts that learned potentials proposed, and r²SCAN+rVV10, optB88-vdW and RPBE are single points on those structures. optB88-vdW is close kin to rev-vdW-DF2, so their agreement shows little, and RPBE has no dispersion, so it binds large fragments too weakly. A star marks what is adsorbed. Each fragment is alone in its cell on a clean face, where a film that grows is crowded and rough. Energies are electronic, with no zero-point energy unless they say so. The slab is Ni42Si48, with its lowest 51 atoms held, in a cell of 1.16 nm² by 22.5 Å, with a dipole correction. Its k-mesh is 2×2 shifted for structures and 3×3 shifted for energies, which are extrapolated from a Gaussian smearing of 0.2 eV. Each energy had a search for lower electronic states. rev-vdW-DF2's also tested for a magnet, and the other methods have spin only where it found one. Wavenumbers are with the slab held still, so by the reduced mass the stretch of a bond to one of its atoms is too low, by up to about half where that atom is much the lighter. Reactants and products are each at their lowest found, and apart, from runs that aren't among those timed here. Atoms count as bonded within 1.22 times the sum of their covalent radii plus 0.1 Å, and hollows of different stacking aren't told apart.", "search": "The learned potential PET-MAD began 18 scans and 40 guesses with the bonds half made, and refined the lowest, which it also tried at 24 other places. Another learned potential climbed from 32 copies of the lowest tops. DFT tried 1 of the lowest paths, and a lower one may exist. Moves between sites and conformers are taken to be faster than the step. One calculator jumped between all these structures, which is the likely cause of any warning on its trajectory's energy.", "known_errors": ["Against 15 barriers of small molecules on Ru, Rh, Ir and NiAl, derived from measurements (three are those of functionals that match molecular beams, one of them RPBE), the mean absolute error was 0.41 eV (46% of the mean size) in rev-vdW-DF2, 0.50 (55%) in r²SCAN+rVV10, 0.35 (39%) in optB88-vdW and 0.16 (18%) in RPBE. On average rev-vdW-DF2 put the 7 from the gas 0.56 eV (77%) too low, the 5 splittings on the surface 0.29 eV (31%) too low and the 3 recombinations 0.28 eV (22%) too high. In rev-vdW-DF2, 29 differences between them of over 0.2 eV (0.87 on average) were 58% off, and 86% had the right sign. So rev-vdW-DF2 missed our pass mark (0.2 eV and 25%, with differences under 50% off and 85% right in sign). RPBE met it. Trends between faces are barely tested. No measured case had a halogen, a precursor or a large ligand, or was on Mo or a silicide.", "A random 162 steps were searched again on PET-MAD alone, about three times as hard and from another seed. In rev-vdW-DF2 its top was over 0.1 eV lower (about 14% of a typical barrier) in 24, and that much higher in 11. Only 10 of the lower ones were converged saddles that lead to the products, and those were at most 0.5 eV lower.", "As a test of the program alone, VASP made r²SCAN+rVV10 single points on the same structures for 1099 steps of smaller fragments without spin. Its barriers differed from our DFT code's by a mean 0.004 eV (0.6% of their mean size), and by at most 0.03."], "outcome": "On the lowest proposed path DFT couldn't converge this step's saddle, so the barrier is only an estimate, which may be too high or too low. The top is no stationary point: DFT relaxed it with its reacting coordinates held where PET-MAD's path was highest, and with springs on any other bond within the adsorbate that was about to part. ", "reaction_energy_eV": {"rev-vdW-DF2": -0.4, "r²SCAN+rVV10": -0.47, "optB88-vdW": -0.4, "RPBE": -0.36, "range": "0.11 eV, 27% of their mean size (0.07 eV without RPBE)", "signs": "agree"}, "in_rev-vdW-DF2": {"apart": {"SiF*": "Si to 2 Ni and 3 Si", "F*": "F to 1 Si", "Si*": "Si to 2 Ni and 3 Si"}, "at_the_top": {"bonds_to_the_slab_Å": {"F1–Si(s)": [1.94], "Si2–Ni(s)": [2.28, 2.35, 2.78], "Si2–Si(s)": [2.32, 2.42, 2.69]}, "own_bonds_Å": {"F1–Si2": 1.86}, "bader_charge_e": -0.32, "bader_charges_e": {"F1": -0.9, "Si2": 0.57}, "work_function_eV": {"clean": 4.92, "with_it": 4.83}, "d_band_centre_of_the_bonded_atoms_when_clean_eV": -2.14, "largest_move_of_a_slab_atom_Å": 1.18, "wavenumbers_cm-1": "77i 166 184 256 381 439", "structure_Å": "F1 0.00 0.00 1.41; Si2 -1.26 0.47 0.12; Si(s) 1.26 -0.45 0.01; Ni(s) -0.18 -1.42 -1.61; Ni(s) 0.33 1.12 -1.48; Si(s) -0.93 2.76 -0.08; Si(s) -2.16 -1.75 -0.23; Ni(s) -3.50 0.23 -0.24"}}, "doubts": ["Some of these results are doubtful; see the notes after them."], "notes_on_the_results": {"doubts": ["The top moves distant atoms of the slab by up to 0.46 Å, so its energy may include a change of the face itself."]}, "run_times": ["a search for a fragment's poses with the learned potential PET-MAD (92 atoms): 221 s on 16 vCPUs (AMD EPYC).", "a search for a step's saddles with the learned potential PET-MAD (92 atoms): 985 s on 16 vCPUs (AMD EPYC).", "rev-vdW-DF2 search for a saddle and its ends in our DFT code, with the learned potential PET-MAD choosing the steps (92 atoms): 767 s on 16 vCPUs (AMD EPYC).", "rev-vdW-DF2 relaxation of a slab in our DFT code (90 atoms): 40 s on 16 vCPUs (AMD EPYC).", "rev-vdW-DF2 single point on a slab in our DFT code, with a search for lower electronic states, 3 runs (90 to 92 atoms): 17 to 538 s each on 16 vCPUs (AMD EPYC).", "r²SCAN+rVV10 single point on a slab in our DFT code, with a search for lower electronic states, 2 runs (90 to 92 atoms): 106 to 195 s each on 16 vCPUs (AMD EPYC).", "optB88-vdW single point on a slab in our DFT code, with a search for lower electronic states, 2 runs (90 to 92 atoms): 37 to 64 s each on 16 vCPUs (AMD EPYC, Intel Xeon).", "RPBE single point on a slab in our DFT code, with a search for lower electronic states, 2 runs (90 to 92 atoms): 27 to 39 s each on 16 vCPUs (AMD EPYC).", "searches for saddles and their ends with a learned potential, and not DFT (92 atoms): 22 s on one shared H100.", "rev-vdW-DF2 force constants of an adsorbate by finite differences in our DFT code (92 atoms): 196 s on 16 vCPUs (AMD EPYC)."]}